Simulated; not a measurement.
{"formula": "RbAg2Br3", "space_group": "Cmcm", "property": "spin–orbit splittings at the band edges", "method": {"name": "r²SCAN with spin–orbit coupling", "program": "dft", "known_error": "In our tests on 11 semiconductors with no atom heavier than tellurium, r²SCAN's split-off energies were typically 5% under the measured ones (in Carrier and Wei, arXiv:cond-mat/0403409), while its gaps are usually too narrow, and its spin splittings have had only one test against measurement (Sakano et al., arXiv:1205.3005)."}, "notes": ["The bands, and so the gap, were made self-consistent with spin–orbit coupling, with no atom moved.", "The crystal has an inversion, which with time reversal keeps every level twofold, so no band's spins are split.", "The remaining notes are on the crystal's structure and ground state.", "r²SCAN+rVV10 puts Cu's and Ag's filled d levels too high, so such a compound's gap is typically 1 to 2 eV too narrow, and can close."], "caution": "Some of these results are doubtful; see the notes after them.", "values": {"r²SCAN_gap_without_the_coupling_eV": 2.46, "r²SCAN_gap_with_the_coupling_eV": 2.41, "valence_top_at": "Γ", "conduction_bottom_at": "Γ", "valence_spin_splitting_meV": 0, "valence_spin_splitting_coefficient_α_eV_Å": 0, "conduction_spin_splitting_meV": 0, "conduction_spin_splitting_coefficient_α_eV_Å": 0}, "structure": {"cell": {"a": 10.034, "b": 13.369, "c": 5.64}, "sites": [["Rb", "4c", 0, 0.2175, 0.25], ["Ag", "8e", 0.3094, 0, 0], ["Br", "4c", 0, 0.6139, 0.25], ["Br", "8g", 0.1969, 0.8553, 0.25]], "relaxed_in": "r²SCAN+rVV10", "starting_structure": "a calculated one from the Alexandria database"}, "ground_state": {"method": "r²SCAN+rVV10", "program": "dft", "energy_above_hull_meV_per_atom": 40, "magnetic_order": "none"}, "notes_on_the_results": {"notes": ["Without the coupling, the valence edge at Γ has three levels within 422 meV. With it, the second pair of levels there lies 261 meV lower than the first, and the third 512 meV lower. The closest fit to one threefold level has a split-off energy of 247 meV. That doesn't count as a value, since levels so far apart may be unrelated, and fit by chance.", "Without the coupling, the conduction edge isn't a threefold level that lies clear of the other bands, so it gets no split-off energy."]}, "run_times": {"this_property": ["r²SCAN single point, 2 runs (12 atoms): 11 s (32 k-points) and 20 s (120 k-points) on 4 vCPUs (Intel Xeon).", "r²SCAN single point with band energies, 2 runs (12 atoms, 32 k-points): 17 s (bands at 4 k-points) and 34 s (bands at 33 k-points) on 4 vCPUs (Intel Xeon).", "r²SCAN+SOC single point with band energies (12 atoms, 32 k-points, with a search for the band edges over many further k-points): 21 s on 16 vCPUs (Intel Xeon).", "Together these used 11 vCPU-minutes."]}}